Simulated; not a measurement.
{"formula": "ZnO", "crystal": "ZnO", "space_group": "P6_3mc", "property": "how much a point defect lowers the lattice thermal conductivity", "of": {"defect": "Mn on Zn's site", "site": "2b (0.3333, 0.6667, -0.0003)", "charge": 1, "unpaired_electrons": 4, "guest's_distance_from_that_site_in_r²SCAN_Å": 0.05, "masses_amu": {"Mn": 54.9, "Zn": 65.4}, "1e20_per_cm3_as_percent_of_the_atoms": 0.12}, "series": ["Defects on Zn's site in ZnO, at a charge of +1, as scatterers of heat", "Mn on Zn's site in ZnO, at each charge, as a scatterer of heat", "Mn on Zn's site in different crystals, at a charge of +1, as a scatterer of heat"], "method": {"programs": "VASP 6.6.1 for the forces, phono3py 4.13 for three-phonon scattering and the Boltzmann equation, FourPhonon 1.3 for four-phonon scattering, and our own scripts for the sum over the three lowest branches, isotope scattering (by Tamura's formula), relaxations, force constants and T-matrix", "steps": ["The defect's spin and starting structure were taken from a separate search of ours in VASP, among several structures. By that search's energies in r²SCAN, set against HSE06's band edges, this is its stable charge for Fermi levels from 0.65 to 1.41 eV above the valence-band top, in a gap of 2.54 eV.", "It was relaxed in r²SCAN in supercells of 72 and 192 sites, and from r²SCAN's structure in HSE06 and in PBEsol in 72, each at that method's own lattice constants, in a uniform background charge, with its spin held. Since one k-point can distort a defect in the small supercell, r²SCAN relaxed it there with 3 symmetric ones, and the force that one alone then leaves was taken out of the other two methods' relaxations. Its distances and stretching constants are given for the large supercell in r²SCAN, and for the small one in the other two. ", "In each of those, force constants were calculated for the guest and its first neighbours, and for any far-moved or spin-bearing atoms and their neighbours, by moves of ±0.02 Å, with symmetry used for equivalent atoms. In r²SCAN's small supercell that was done for the nearest 18 atoms, out to about the second neighbours, and every method takes the outer ones' part from there. HSE06 and PBEsol take the change from the small supercell to the large one from r²SCAN. Further out, to about 9 Å, the change in the force constants comes from the defect's strain and the pure crystal's third-order constants.", "Each phonon's rate of scattering is the T-matrix's, which holds to all orders for one defect in an endless crystal (after Mingo and others, 2010). It's averaged over the defect's orientations, multiplied by the concentration, and added to the phonon's other rates. A rate that is given for a frequency is a weighted mean over the phonons within about 12% of it, each scaled to it as the fourth power (or within about 20% and as the square, for the pure crystal's). So near a sharp resonance it can be far from the rate at that very frequency. Mass and bonds interfere, so their separate parts don't add up to the whole. A resonance here is a frequency at which one scattering channel's phase shift rises through an odd multiple of π/2, where that channel scatters as strongly as it can. It may be sharp or very broad, and is counted only if the shift goes on by at least 0.1π before it falls back. The shifts are found with the crystal's spectrum smoothed over about 0.2% of its highest frequency, so a resonance that needs a sharper feature of that spectrum, such as a flat band's edge, isn't counted. In 200 tests on coarser grids of frequencies and wavevectors, 96% gave the same result within 3%. In the others the lowest resonance moved by up to 60%, or was found on only one grid.", "The pure crystal was relaxed in each method, at 0 K and with no thermal expansion. HSE06's was relaxed in r²SCAN with the hybrid's change in the forces and stress added, as found in a supercell of 72 atoms.", "Its harmonic force constants come from moving each atom by ±0.02 Å, in r²SCAN in a supercell of 192 atoms. HSE06's and PBEsol's are those, plus the method's own difference from r²SCAN in 72 atoms. Each supercell has one k-point, away from Γ, and a cutoff of 420 eV. The dipoles' long-range part has VASP's Born charges in PBEsol, and the electronic permittivity in r²SCAN from our DFT code. It's multiplied by 1.09 in HSE06 and 0.88 in PBEsol, as fitted to their distant force constants.", "Its third- and fourth-order constants were fitted to the forces in small, randomly shaken supercells, in r²SCAN and in PBEsol. HSE06 has no fit of its own. It takes r²SCAN's, with the third order multiplied by 0.94, the ratio of the two methods' cubic forces in one shaken supercell.", "The conductivity is the lattice's alone, with three-phonon, four-phonon and natural isotope scattering, and is a mean over directions unless one is named. Relaxation times were summed over a mesh of 10,625 wavevectors, except in the three lowest branches, which our own script summed over 6,000 distinct ones that crowd towards Γ. There the three- and four-phonon rates are interpolated, with the three-phonon ones near Γ calculated on meshes two and four times as fine. For longer waves than were calculated, both are taken to fall as the square of the frequency. What the full solution of the Boltzmann equation adds to the relaxation times' result was taken from a mesh of 2,025 wavevectors, and the tunnelling between branches was added."], "known_error": "This method missed our pass mark against measurements at 300 K. For 11 impurities that give few free carriers, r²SCAN's added thermal resistivity is typically off by a factor of 1.6, either way, where the mark was 1.5. The worst three are off by 2.5 to 3, and the conductivity itself typically by 22%. Of 21 pairs of their samples that differ clearly, 15 are in the right order. A twelfth impurity gave no result. No oxide is in that check. It's much worse for dopants that give free carriers. For five in Si, 3C-SiC and GaN, the measured added resistivity is typically four times r²SCAN's, and can be far more, probably because the carriers' own scattering is left out. So these values aren't those of a crystal with that many free carriers. The change in the force constants is cut off beyond the nearest atoms, in every method alike. Against r²SCAN's own forces for a frozen sound wave, on ten dopants, that put the bonds' part of the scattering off by about 10% in the middle of the acoustic band, and by a typical factor of 1.5 (2.7 at worst) at the lowest frequencies tested, either way. Against published calculations of 12 defects, r²SCAN's added resistivity is within 40% for nine. For three shallow dopants it's about two to four times smaller than theirs, which we haven't explained."}, "results": {"r²SCAN": {"mean_conductivity_at_300_K_without_free_carriers_W_per_m_K": {"pure": 45.6, "1e17 per cm³": 45.6, "1e18 per cm³": 45.4, "1e19 per cm³": 43.7, "1e20 per cm³": 33.9, "1e21 per cm³": 15.1}, "defects_per_cm3_that_lower_it_by": {"a tenth": 2.7e+19, "half": 3.8e+20}, "with_1e20_defects_per_cm3": {"fall_at_300_K_percent": 26, "added_thermal_resistivity_at_300_K_m_K_per_kW": 7.6, "conductivity_at_300_K_with_part_of_the_scattering_W_per_m_K": {"the change of mass alone": 45.2, "the change of the bonds alone": 33.5}, "other_conductivities_W_per_m_K": {"across c, at 300 K": {"pure": 44.1, "with_defects": 33.4}, "along c, at 300 K": {"pure": 48.6, "with_defects": 34.8}, "at 200 K": {"pure": 77.9, "with_defects": 50.0}, "at 400 K": {"pure": 31.5, "with_defects": 25.3}, "at 600 K": {"pure": 18.9, "with_defects": 16.4}, "with boundaries that limit free paths to 20 nm, at 300 K": {"pure": 11.0, "with_defects": 9.82}, "with boundaries that limit free paths to 100 nm, at 300 K": {"pure": 22.2, "with_defects": 17.9}, "with boundaries that limit free paths to 1000 nm, at 300 K": {"pure": 36.3, "with_defects": 27.0}}, "below_which_half_of_the_heat_is_carried_by_relaxation_times_at_300_K": {"frequency_THz": {"pure": 2.4}, "free_path_nm": {"pure": 98}}, "mean_scattering_rates_of_phonons_at_300_K_per_ns": {"1.5 THz": {"by_the_defects": 4.6, "by_their_mass_alone": 0.024, "by_their_bonds_alone": 6.2, "in_the_pure_crystal": 14}, "2 THz": {"by_the_defects": 38, "by_their_mass_alone": 0.086, "by_their_bonds_alone": 49, "in_the_pure_crystal": 22}, "3 THz": {"by_the_defects": 27, "by_their_mass_alone": 1.2, "by_their_bonds_alone": 26, "in_the_pure_crystal": 72}, "4 THz": {"by_the_defects": 27, "by_their_mass_alone": 2.2, "by_their_bonds_alone": 25, "in_the_pure_crystal": 120}}}, "lowest_resonance": {"frequency_THz": 2.2}, "the_guest's_neighbours": [{"to": "2 O", "distance_Å": 1.9, "stretching_constant_eV_per_Å2": 6.7}, {"to": "2 O", "distance_Å": 1.93, "stretching_constant_eV_per_Å2": 5.0}], "Zn's_neighbours_in_the_pure_crystal": [{"to": "3 O", "distance_Å": 1.97, "stretching_constant_eV_per_Å2": 6.0}, {"to": "1 O", "distance_Å": 1.98, "stretching_constant_eV_per_Å2": 5.6}], "principal_stiffnesses_against_moving_that_atom_alone_eV_per_Å2": {"Mn": [9.5, 13.3, 17.9], "Zn in the pure crystal": [10.8, 11.5, 11.5]}}, "HSE06": {"mean_conductivity_at_300_K_without_free_carriers_W_per_m_K": {"pure": 51.5, "1e17 per cm³": 51.5, "1e18 per cm³": 51.3, "1e19 per cm³": 49.0, "1e20 per cm³": 36.1, "1e21 per cm³": 14.4}, "defects_per_cm3_that_lower_it_by": {"a tenth": 2.2e+19, "half": 2.8e+20}, "with_1e20_defects_per_cm3": {"fall_at_300_K_percent": 30, "added_thermal_resistivity_at_300_K_m_K_per_kW": 8.3, "conductivity_at_300_K_with_part_of_the_scattering_W_per_m_K": {"the change of mass alone": 51.1, "the change of the bonds alone": 35.6}, "other_conductivities_W_per_m_K": {"across c, at 300 K": {"pure": 50.4, "with_defects": 35.2}, "along c, at 300 K": {"pure": 53.7, "with_defects": 37.8}, "at 200 K": {"pure": 88.8, "with_defects": 52.3}, "at 400 K": {"pure": 35.4, "with_defects": 27.2}, "at 600 K": {"pure": 21.1, "with_defects": 17.8}, "with boundaries that limit free paths to 20 nm, at 300 K": {"pure": 11.0, "with_defects": 9.68}, "with boundaries that limit free paths to 100 nm, at 300 K": {"pure": 22.6, "with_defects": 17.8}, "with boundaries that limit free paths to 1000 nm, at 300 K": {"pure": 39.1, "with_defects": 27.6}}, "below_which_half_of_the_heat_is_carried_by_relaxation_times_at_300_K": {"frequency_THz": {"pure": 2.3}, "free_path_nm": {"pure": 140}}, "mean_scattering_rates_of_phonons_at_300_K_per_ns": {"1.5 THz": {"by_the_defects": 4.5, "by_their_mass_alone": 0.021, "by_their_bonds_alone": 4.7, "in_the_pure_crystal": 11}, "2 THz": {"by_the_defects": 15, "by_their_mass_alone": 0.073, "by_their_bonds_alone": 20, "in_the_pure_crystal": 18}, "3 THz": {"by_the_defects": 31, "by_their_mass_alone": 0.89, "by_their_bonds_alone": 31, "in_the_pure_crystal": 66}, "4 THz": {"by_the_defects": 29, "by_their_mass_alone": 2.1, "by_their_bonds_alone": 27, "in_the_pure_crystal": 130}}}, "lowest_resonance": {"frequency_THz": 2.5}, "the_guest's_neighbours": [{"to": "1 O", "distance_Å": 1.86, "stretching_constant_eV_per_Å2": 7.2}, {"to": "2 O", "distance_Å": 1.9, "stretching_constant_eV_per_Å2": 5.9}, {"to": "1 O", "distance_Å": 1.98, "stretching_constant_eV_per_Å2": 5.0}], "Zn's_neighbours_in_the_pure_crystal": [{"to": "3 O", "distance_Å": 1.98, "stretching_constant_eV_per_Å2": 5.6}, {"to": "1 O", "distance_Å": 1.99, "stretching_constant_eV_per_Å2": 5.2}], "principal_stiffnesses_against_moving_that_atom_alone_eV_per_Å2": {"Mn": [10.1, 16.4, 17.7], "Zn in the pure crystal": [10.6, 11.4, 11.4]}}, "PBEsol": {"mean_conductivity_at_300_K_without_free_carriers_W_per_m_K": {"pure": 44.0, "1e17 per cm³": 43.9, "1e18 per cm³": 43.7, "1e19 per cm³": 42.0, "1e20 per cm³": 32.5, "1e21 per cm³": 14.8}, "defects_per_cm3_that_lower_it_by": {"a tenth": 2.6e+19, "half": 3.8e+20}, "with_1e20_defects_per_cm3": {"fall_at_300_K_percent": 26, "added_thermal_resistivity_at_300_K_m_K_per_kW": 8.0, "conductivity_at_300_K_with_part_of_the_scattering_W_per_m_K": {"the change of mass alone": 43.6, "the change of the bonds alone": 32.2}, "other_conductivities_W_per_m_K": {"across c, at 300 K": {"pure": 42.8, "with_defects": 32.2}, "along c, at 300 K": {"pure": 46.3, "with_defects": 33.1}, "at 200 K": {"pure": 75.2, "with_defects": 48.1}, "at 400 K": {"pure": 30.4, "with_defects": 24.3}, "at 600 K": {"pure": 17.9, "with_defects": 15.6}, "with boundaries that limit free paths to 20 nm, at 300 K": {"pure": 10.4, "with_defects": 9.16}, "with boundaries that limit free paths to 100 nm, at 300 K": {"pure": 20.8, "with_defects": 16.7}, "with boundaries that limit free paths to 1000 nm, at 300 K": {"pure": 34.5, "with_defects": 25.5}}, "below_which_half_of_the_heat_is_carried_by_relaxation_times_at_300_K": {"frequency_THz": {"pure": 2.2}, "free_path_nm": {"pure": 110}}, "mean_scattering_rates_of_phonons_at_300_K_per_ns": {"1.5 THz": {"by_the_defects": 5.0, "by_their_mass_alone": 0.026, "by_their_bonds_alone": 7.3, "in_the_pure_crystal": 13}, "2 THz": {"by_the_defects": 43, "by_their_mass_alone": 0.094, "by_their_bonds_alone": 47, "in_the_pure_crystal": 22}, "3 THz": {"by_the_defects": 29, "by_their_mass_alone": 1.3, "by_their_bonds_alone": 28, "in_the_pure_crystal": 77}, "4 THz": {"by_the_defects": 30, "by_their_mass_alone": 2.4, "by_their_bonds_alone": 27, "in_the_pure_crystal": 120}}}, "lowest_resonance": {"frequency_THz": 2.1}, "the_guest's_neighbours": [{"to": "2 O", "distance_Å": 1.89, "stretching_constant_eV_per_Å2": 6.9}, {"to": "1 O", "distance_Å": 1.89, "stretching_constant_eV_per_Å2": 6.3}, {"to": "1 O", "distance_Å": 1.93, "stretching_constant_eV_per_Å2": 4.8}], "Zn's_neighbours_in_the_pure_crystal": [{"to": "4 O", "distance_Å": 1.97, "stretching_constant_eV_per_Å2": 5.6}], "principal_stiffnesses_against_moving_that_atom_alone_eV_per_Å2": {"Mn": [8.9, 13.9, 17.3], "Zn in the pure crystal": [10.4, 10.9, 10.9]}}}, "agreement": "At 300 K, 1e20 of these defects per cm³ lower the mean conductivity by 26% in r²SCAN, 30% in HSE06 and 26% in PBEsol. So the methods agree closely on the added resistivity, whose largest value is 1.10 times the smallest. Beside that of the Zn that it replaces, the guest's mean stiffness is 20% higher in r²SCAN, 32% higher in HSE06 and 25% higher in PBEsol. In every method the change of the bonds alone scatters more than that of mass. The lowest resonance is at 2.2 THz in r²SCAN, 2.5 THz in HSE06 and 2.1 THz in PBEsol.", "structure": {"host": {"cell_in_Å": {"r²SCAN": {"a": 3.241, "c": 5.22}, "HSE06": {"a": 3.255, "c": 5.244}, "PBEsol": {"a": 3.236, "c": 5.225}}, "sites_in_r²SCAN": [["Zn", "2b", 0.3333, 0.6667, -0.0003], ["O", "2b", 0.3333, 0.6667, 0.3793]], "starting_structure": "a measured one from the Crystallography Open Database"}, "the_guest's_place_in_r²SCAN_as_fractions_of_the_cell": [0.348, 0.674, 0.995], "nearby_atoms_in_r²SCAN_in_Å_from_the_guest_with_x_along_a_and_y_in_the_plane_of_a_and_b": [["Mn", 0.0, 0.0, 0.0], ["O", 1.51, -1.01, -0.54], ["O", -0.12, 1.82, -0.54], ["O", 0.05, 0.03, 1.92], ["O", -1.57, -0.91, -0.66], ["O", -0.03, -0.02, -3.18], ["Zn", 1.58, -0.99, -2.59], ["Zn", -0.07, 1.86, -2.59], ["Zn", 3.21, -0.04, 0.04], ["Zn", 1.57, 2.81, 0.04], ["Zn", -1.62, -0.93, 2.63], ["Zn", 1.63, -0.98, 2.66], ["Zn", -0.03, 1.9, 2.66], ["Zn", -3.27, -0.01, 0.0], ["Zn", -1.64, -2.83, 0.0], ["Zn", -1.67, -0.96, -2.66], ["Zn", 1.59, -2.92, 0.05], ["Zn", -1.74, 2.84, 0.05]]}, "notes": {"on all the methods": ["These values are for this defect alone, spread at random, with no clusters or precipitates. The higher concentrations may be far more than the crystal can dissolve.", "A charged defect comes with free carriers or with other defects that balance its charge, and their own scattering is left out, as is any heat that carriers conduct. For a shallow dopant, the free carriers can scatter more than the dopant does.", "The charge's pull on the ions is included only within the supercell. In 16 tests in r²SCAN, carrying it on to 11 Å by Coulomb's law typically raised the added resistivity by about 10% (from −4 to +21%), so it's probably a little low here, unless other charges screen that pull. The rates at the lowest frequencies typically rose by half, and at most nearly threefold, while some others fell. In 56 more tests it moved the lowest resonance by over 10% in about a tenth, and at most by a factor of two.", "Scattering by the defect's spin, or by its hopping between equivalent distortions, is left out.", "Spin–orbit coupling is left out.", "In r²SCAN, the added resistivity at 1e20 per cm³ changes by 3.5% without the finest mesh of wavevectors, by relaxation times, and by 5% if the second neighbours' own force constants come from the strain alone.", "In the small supercell, one k-point leaves a force of up to 0.11 eV/Å in r²SCAN on the structure that was relaxed with several. So the defect feels its periodic images strongly there, and the other methods' differences from r²SCAN are less sure.", "The pure crystal's own force constants and scattering rates were calculated once beforehand, in 715 core-hours, which the runs below leave out.", "VASP prints its BRMIX warning once in a charged cell's first, rough run, since that starts from neutral atoms' density. That one is harmless."], "on PBEsol": ["Its highest filled level lies only 0.28 eV below the lowest empty one of that spin. The force constants are sensitive to that gap, and phonons may also scatter by exciting the electrons, which is left out."]}, "run_times": ["r²SCAN relaxation in VASP, 5 runs (72 to 192 atoms): 591 to 10,828 s each on 32 vCPUs (AMD EPYC, Intel Xeon).", "r²SCAN relaxation in VASP (72 atoms): 1,568 s on 16 vCPUs (AMD EPYC).", "r²SCAN force constants in VASP, 12 runs (72 atoms): 1,242 to 2,245 s each on 16 vCPUs (AMD EPYC, Intel Xeon).", "the change in the force constants, and the supercell's stability, 8 runs: 1 to 2 s each on 4 vCPUs (AMD EPYC, Intel Xeon).", "r²SCAN force constants in VASP, 4 runs (192 atoms): 6,621 to 10,404 s each on 32 vCPUs (AMD EPYC, Intel Xeon).", "the T-matrix, and the Boltzmann equation in phono3py, 3 runs: 265 to 267 s each on 16 vCPUs (AMD EPYC).", "the scattering's phase shifts, for any resonances, 3 runs: 53 to 61 s each on 16 vCPUs (AMD EPYC).", "HSE06 relaxation in VASP, 2 runs (72 atoms): 1,678 to 2,204 s each on 32 vCPUs (AMD EPYC).", "HSE06 single point, with the orbitals' phases, in VASP (72 atoms): 1,412 s on 32 vCPUs (AMD EPYC).", "HSE06 force constants in VASP, 4 runs (72 atoms): 4,401 to 7,216 s each on 32 vCPUs (AMD EPYC, Intel Xeon).", "PBEsol relaxation in VASP (72 atoms): 565 s on 16 vCPUs (Intel Xeon).", "PBEsol force constants in VASP (72 atoms): 2,377 s on 16 vCPUs (Intel Xeon)."]}